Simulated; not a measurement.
{"formula": "V2Ni9Ge", "space_group": "P4/mmm", "property": "altermagnetism and spin splitting", "method": {"name": "r²SCAN", "program": "dft", "known_error": "Its classing of a given order agreed with a second analysis for all 137 antiferromagnets in our tests, so it is as sure as the calculated order and structure."}, "notes": ["The remaining notes are on the crystal's structure and ground state.", "r²SCAN can give a metal moments that are too large, or that the real one lacks, and can choose the wrong order."], "caution": "The crystal's structure or ground state is in some doubt; see the notes after the results.", "values": {"is_altermagnet": false, "largest_spin_moment_within_a_sphere_μB": 0.72}, "structure": {"cell": {"a": 3.524, "c": 10.594}, "sites": [["V", "2g", 0, 0, 0.3321], ["Ni", "1c", 0.5, 0.5, 0], ["Ni", "2e", 0, 0.5, 0.5], ["Ni", "2h", 0.5, 0.5, 0.3344], ["Ni", "4i", 0, 0.5, 0.17], ["Ge", "1a", 0, 0, 0]], "relaxed_in": "r²SCAN", "starting_structure": "a calculated one from the Alexandria database"}, "ground_state": {"method": "r²SCAN", "program": "dft", "energy_above_hull_meV_per_atom": 30, "magnetic_order": "antiferromagnetic", "kind_of_order_is_decided_in_this_method": false}, "notes_on_the_results": {"notes": ["In the calculated order, spins are opposed in all of the V–V pairs at 3.52 Å and in all at 3.56 Å. The real crystal's pattern can be another.", "It isn't an altermagnet, since a translation takes one spin's atoms to the other's, which makes the two spins' bands the same at every k-point. None of the orders that were searched is one.", "The remaining notes are on the crystal's structure and ground state.", "The magnetic order is undecided, since the lowest states are too close to rank with confidence."]}}